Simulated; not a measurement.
{"fragment": "SiCl2I2", "formula": "SiCl2I2", "face": "CoSi₂(111)", "about": "Part of a network of reactions for the thermal atomic layer deposition of CoSi2 on itself. The slab was cut from the crystal at rev-vdW-DF2's lattice (a = 5.349 Å), and is 10.7 Å thick, with its lowest 50% of atoms held and Si outermost. In rev-vdW-DF2 it had the lowest surface energy of 18 endings of 9 low-index faces that aren't polar, each in its smallest cell, at chemical potentials midway between those of the film's equilibria with its two neighbouring solids. In rev-vdW-DF2's tests of this slab with Cl, CO and an adatom, a finer k-mesh than the energies' moved an energy of adsorption by up to 0.02 eV (1.6%), a wider cell (where the site was the same) by 0.01 eV (1.2%), and more held layers by 0.09 eV (7.5%), where the percentages are of those energies' mean size.", "method": "Plane-wave PAW DFT. rev-vdW-DF2 made the structures and vibrations, from starts that learned potentials proposed, and r²SCAN+rVV10, optB88-vdW and RPBE are single points on those structures. optB88-vdW is close kin to rev-vdW-DF2, so their agreement shows little, and RPBE has no dispersion, so it binds large fragments too weakly. A star marks what is adsorbed. Each fragment is alone in its cell on a clean face, where a film that grows is crowded and rough. Energies are electronic, with no zero-point energy unless they say so. The slab is Co36Si72, with its lowest 54 atoms held, in a cell of 1.12 nm² by 30 Å, with a dipole correction. Its k-mesh is 2×2 shifted for structures and 3×3 shifted for energies, which are extrapolated from a Gaussian smearing of 0.2 eV. Each energy had a search for lower electronic states. rev-vdW-DF2's also tested for a magnet, and the other methods have spin only where it found one. Free molecules and solids were relaxed in rev-vdW-DF2 too, in cells and meshes of their own, and each method has one cutoff for them and the slab. Atoms count as bonded within 1.22 times the sum of their covalent radii plus 0.1 Å, and hollows of different stacking aren't told apart. Wavenumbers are with the slab held still, so by the reduced mass the stretch of a bond to one of its atoms is too low, by up to about half where that atom is much the lighter.", "search": "The learned potential PET-MAD relaxed 112 starts, which were made by bringing the free molecule down onto the face, so a form that lies behind a barrier isn't among them. It then tried 96 changes to the lowest. Another learned potential relaxed 144 more starts. DFT relaxed 5 of the proposed structures.", "known_errors": ["Against 9 binding energies of H, O and small molecules on Ru, Rh and Ir, derived from measurements, the mean absolute error was 0.33 eV (29% of the mean size) in rev-vdW-DF2, 0.49 (43%) in r²SCAN+rVV10, 0.33 (29%) in optB88-vdW and 0.29 (25%) in RPBE. In rev-vdW-DF2, all of them were too strong. RPBE's error is mostly that of NH₃ and two alkanes, which it binds too weakly or not at all. In rev-vdW-DF2, 7 differences between them of over 0.2 eV (0.61 on average) were 25% off, and 100% had the right sign. So rev-vdW-DF2 missed our pass mark (0.2 eV and 25%, with differences under 50% off and 85% right in sign). Trends between faces are barely tested. No measured case had a halogen, a precursor or a large ligand, or was on Mo or a compound.", "A random 75 early fragments were searched again, about three times as hard and from another seed. In rev-vdW-DF2 that found a state over 0.1 eV lower (3% of a mean formation energy) in 6 of them, by at most 0.8 eV. The larger ones among them had had about 50 to 65 starts on PET-MAD, where later ones have 112."], "adsorption_energy_eV": {"reaction": "SiCl2I2(g) → SiCl2I2*", "rev-vdW-DF2": -0.58, "r²SCAN+rVV10": -0.59, "optB88-vdW": -0.7, "RPBE": 0.29, "range": "0.99 eV, 183% of their mean size (0.12 eV without RPBE)", "signs": "differ, but only by RPBE's"}, "formation_energy_eV": {"reaction": "2 HCl(g) + SiH4(g) + 2 HI(g) → SiCl2I2* + 4 H2(g)", "rev-vdW-DF2": -3.44, "r²SCAN+rVV10": -3.57, "optB88-vdW": -3.66, "RPBE": -2.21, "range": "1.45 eV, 45% of their mean size (0.22 eV without RPBE)", "signs": "agree"}, "desorption": {"about": "Whole, by detailed balance with an ideal gas, assuming that every collision sticks with no barrier, on 15 sites a nm². It may react sooner. The adsorbate's atoms vibrate harmonically on a rigid slab, with imaginary modes and those under 50 cm⁻¹ raised to that, which understates the entropy of what is loosely bound.", "°C": [200, 300, 400], "rev-vdW-DF2_zero_point_change_on_adsorbing_eV": 0.02, "free_energy_of_adsorption_at_10_Pa_eV": {"rev-vdW-DF2": [0.77, 1.03, 1.3], "r²SCAN+rVV10": [0.76, 1.03, 1.29], "optB88-vdW": [0.64, 0.91, 1.17]}, "log10_rate_constant_per_s": {"rev-vdW-DF2": [11.8, 12.7, 13.3], "r²SCAN+rVV10": [11.7, 12.6, 13.2], "optB88-vdW": [10.5, 11.6, 12.3], "range": [1.3, 1.1, 1.0]}, "unbound_at_this_structure_or_too_weakly_bound_for_a_rate_in": ["RPBE"]}, "in_rev-vdW-DF2": {"bonded": "no bond to the slab", "bonds_to_the_slab_Å": "none, and the nearest contact is 3.64 Å", "own_bonds_Å": {"Cl1–Si2": 2.05, "Si2–Cl3": 2.05, "Si2–I4": 2.45, "Si2–I5": 2.45}, "bader_charge_e": -0.01, "bader_charges_e": {"Cl1": -0.73, "Si2": 2.27, "Cl3": -0.71, "I4": -0.42, "I5": -0.42}, "work_function_eV": {"clean": 5.15, "with_it": 5.04}, "largest_move_of_a_slab_atom_Å": 0.02, "wavenumbers_cm-1": "8 10 14 24 26 30 76 99 136 142 148 255 395 510 563", "structure_Å": "Cl1 0.00 0.00 3.28; Si2 -0.42 1.85 4.06; Cl3 -0.40 1.71 6.10; I4 1.28 3.45 3.31; I5 -2.64 2.54 3.29"}, "run_times": ["a search for a fragment's poses with the learned potential PET-MAD (113 atoms): 546 s on 16 vCPUs (AMD EPYC).", "relaxations with a learned potential, and not DFT (113 atoms): 17 s on one shared H100.", "rev-vdW-DF2 relaxation of a slab, 6 runs (108 to 113 atoms): 32 to 435 s each on 16 vCPUs (AMD EPYC, Intel Xeon).", "rev-vdW-DF2 single point on a slab, with a search for lower electronic states, 3 runs (108 to 113 atoms): 27 to 1,025 s each on 16 vCPUs (AMD EPYC, Intel Xeon).", "r²SCAN+rVV10 single point on a slab, with a search for lower electronic states, 2 runs (108 to 113 atoms): 159 to 191 s each on 16 vCPUs (AMD EPYC).", "optB88-vdW single point on a slab, with a search for lower electronic states, 2 runs (108 to 113 atoms): 43 to 176 s each on 16 vCPUs (AMD EPYC, Intel Xeon).", "RPBE single point on a slab, with a search for lower electronic states, 2 runs (108 to 113 atoms): 38 to 68 s each on 16 vCPUs (AMD EPYC).", "rev-vdW-DF2 force constants of an adsorbate by finite differences in the DFT code (113 atoms): 422 s on 16 vCPUs (AMD EPYC)."]}